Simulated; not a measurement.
{"formula": "Zn3Al2Te6", "space_group": "R3", "property": "spontaneous polarisation and its reversal", "method": {"name": "r²SCAN+rVV10, by the Berry phase along a path from a relaxed non-polar structure, at 0 K", "program": "The DFT code, with our own scripts for that structure, the path, the branch and the barrier", "known_error": "In our tests on 22 ferroelectric phases, the polarisation at 0 K was typically 28% from the one measured at finite temperature and usually too high, by half or more in all five with barriers under 5 meV per atom. At worst it was 6.6 times the measured one in SrBi₂Ta₂O₉ and 3.5 times in Sn₂P₂S₆, or 1.9 and 2.3 times other published values, which we took up only after seeing those misses. No measurement tests the barrier or the field."}, "notes": ["The polarisation is the change from the reference, a non-polar structure halfway to the reversed crystal, on the one branch that the Berry phase follows over 7 points of a path from there to the crystal, which are interpolated and not relaxed. It is the charge that this route carries, and one that moves other atoms, or turns whole molecules, can give another size or the opposite sign.", "The reference was relaxed with its symmetry held, and is given with its own axes, origin and order of sites.", "The shifts of the crystal's sites run from the reference to the crystal, and are measured from the mean of the Te atoms.", "The reference is the top of the path. Another route could be easier.", "The ideal field comes from the path's steepest slope of the energy against the polarisation, with the whole crystal turning over at once. Real crystals switch at far lower fields, by moving the walls between domains, if they don't break down first.", "Of four far references that were found, DFT was given only the two that a learned potential, PET-OMat, chose after relaxing each itself. No value here is the potential's.", "References were sought only in the crystal's primitive cell. An antipolar order that needs a larger cell wasn't tried, and could lie far lower, even below the crystal.", "Spin–orbit coupling, which the path leaves out, may narrow the gap along it, and if it closes the gap the polarisation doesn't hold.", "The remaining notes are on the crystal's structure and ground state.", "The gap in r²SCAN+rVV10 is typically 20 to 30% too narrow, by our tests.", "With spin–orbit coupling a gap in r²SCAN+rVV10 is usually too narrow, so it needn't be nearer the real one than the gap without."], "caution": "Some of these results are doubtful; see the notes after them.", "structure": {"cell": {"a": 7.369, "c": 20.896}, "sites": [["Zn", "9b", 0.0055, 0.3155, 0], ["Al", "3a", 0, 0, 0.1639], ["Al", "3a", 0, 0, 0.4994], ["Te", "3a", 0, 0, 0.2908], ["Te", "3a", 0, 0, 0.6264], ["Te", "3a", 0, 0, 0.9464], ["Te", "9b", 0.0126, 0.3449, 0.4595]], "relaxed_in": "r²SCAN+rVV10", "starting_structure": "a calculated one, made by putting other elements into a structure from the Materials Project or the Crystallography Open Database and relaxing it with the learned potential PET-OMat"}, "values": {"spontaneous_polarisation_μC_per_cm2": 50.4, "switching_barrier_upper_bound_meV_per_atom": 155, "polar_well_depth_upper_bound_meV_per_atom": 155, "ideal_switching_field_upper_bound_MV_per_cm": 44.4, "its_components_along_the_axes_μC_per_cm2": {"c": 50.4}, "quanta_between_branches_μC_per_cm2": {"c": 102}, "shifts_along_the_polarisation_Å": {"Zn": 0.9, "Al1": 1.16, "Al2": 0.57, "Te1": 0.01, "Te2": 0.37, "Te3": -0.53, "Te4": 0.05}, "reference_band_gap_eV": 0.49, "reference_energy_above_the_crystal_meV_per_atom": 155, "reference_structure": {"space_group": "R32", "cell": {"a": 7.628, "c": 20.016}, "sites": [["Zn", "9d", 0.3313, 0, 0], ["Al", "6c", 0, 0, 0.1819], ["Te", "3a", 0, 0, 0], ["Te", "6c", 0, 0, 0.3185], ["Te", "9e", 0.3139, 0, 0.5]]}}, "ground_state": {"method": "r²SCAN+rVV10", "program": "dft", "energy_above_hull_meV_per_atom": 19, "magnetic_order": "none"}, "notes_on_the_results": {"notes": ["The path has a gap at every point that was calculated.", "The search went on to far references, which take a large shear, or a shift of over 1.2 Å for some atom or 0.56 Å as a root mean square. Their paths' values are printed only for comparison, since a real crystal may well not switch by so long a route.", "A far one, in space group P-1, lies 252 meV per atom above the crystal. Its unrelaxed path's barrier is 272 meV per atom, and it carries 51.8 μC/cm².", "A far one, in space group P-1, lies 391 meV per atom above the crystal. It gives no polarisation, since it has no gap, or one under 0.15 eV, in r²SCAN+rVV10 (whose gaps are usually too narrow)."]}, "run_times": {"this_property": ["r²SCAN+rVV10 relaxation (11 atoms, 3×3×3 k-mesh, 9 steps): 26 s on 4 vCPUs (AMD EPYC).", "r²SCAN+rVV10 relaxation, 7 runs (11 atoms): from 10 s (4×4×4 k-mesh, 4 steps) to 45 s (64 k-points, 8 steps) on 16 vCPUs, summing to 3.1 min.", "r²SCAN+rVV10 single point (11 atoms, 5×5×5 k-mesh): 15 s on 4 vCPUs (AMD EPYC).", "r²SCAN+rVV10 single point (11 atoms, 336 k-points): 26 s on 16 vCPUs (AMD EPYC).", "r²SCAN+rVV10 single point with band energies, 5 runs (11 atoms): from 8 s (96 k-points, bands at 8 k-points) to 18 s (96 k-points, bands at 259 k-points) on 16 vCPUs (AMD EPYC), summing to 62 s.", "r²SCAN+rVV10 single point with band energies (11 atoms, 4×4×4 k-mesh, bands at 3 k-points): 11 s on 4 vCPUs (AMD EPYC).", "r²SCAN+rVV10 single point with Berry-phase polarisation, 7 runs (11 atoms, 5×5×5 k-mesh): 14 to 23 s each on 4 vCPUs (AMD EPYC), summing to 2.1 min.", "r²SCAN+rVV10 single point with Berry-phase polarisation, 10 runs (11 atoms, 5×5×5 k-mesh): 13 to 17 s each on 16 vCPUs (AMD EPYC), summing to 2.5 min.", "The learned potential PET-OMat, screening of polarisation-switching paths (11 atoms, 4 paths): 22 s on 4 vCPUs (AMD EPYC).", "Together these used 2.1 vCPU-hours."]}}